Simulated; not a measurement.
{"formula": "RbCrP2Se6S", "space_group": "C2", "property": "altermagnetism and spin splitting", "method": {"name": "r²SCAN+rVV10", "program": "dft", "known_error": "Its classing of a given order agreed with a second analysis for all 137 antiferromagnets in our tests, so it is as sure as the calculated order and structure."}, "notes": ["The remaining notes are on the crystal's structure and ground state.", "Without a U, the gap in r²SCAN+rVV10 of a compound with moments on an open d shell can be several times too narrow.", "r²SCAN+rVV10 can choose the wrong magnetic order, or give one to a crystal that really has none."], "values": {"is_altermagnet": false, "largest_spin_moment_within_a_sphere_μB": 2.84}, "structure": {"cell": {"a": 8.91, "b": 10.176, "c": 6.601, "beta": 98.9}, "sites": [["Rb", "2a", 0, 0, 0], ["Cr", "2b", 0, 0.5597, 0.5], ["P", "4c", 0.1981, 0.2131, 0.5748], ["Se", "4c", 0.1466, 0.3898, 0.7371], ["Se", "4c", 0.1591, 0.5812, 0.2168], ["Se", "4c", 0.1835, 0.73, 0.69], ["S", "2b", 0, 0.0913, 0.5]], "relaxed_in": "r²SCAN+rVV10", "starting_structure": "a calculated one from the Open Quantum Materials Database"}, "ground_state": {"method": "r²SCAN+rVV10", "program": "dft", "energy_above_hull_meV_per_atom": 4, "magnetic_order": "antiferromagnetic"}, "notes_on_the_results": {"notes": ["In the calculated order, spins are parallel out to 6.60 Å, and opposed in all of the Cr–Cr pairs at 6.76 Å and in none at 8.91 Å. The real crystal's pattern can be another.", "It isn't an altermagnet, since a translation takes one spin's atoms to the other's, which makes the two spins' bands the same at every k-point. None of the orders that were searched is one."]}}